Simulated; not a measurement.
{"formula": "Cs2KGa3F12", "space_group": "R-3m", "property": "electric field gradients and quadrupole couplings", "method": {"name": "r²SCAN", "program": "dft", "known_error": "In our tests on 74 crystals, 83 quadrupole couplings of various elements lay typically 10% from the measured ones, and within 25% four times in five, though small ones can be far off."}, "notes": ["The gradients are for atoms at rest. Vzz is the tensor's principal value of largest size. A coupling is the size of eQVzz/h, for the isotope's tabulated quadrupole moment Q (Stone, IAEA, INDC(NDS)-0833, 2021). A site's number counts its element's sites in the structure's order.", "The remaining notes are on the crystal's structure and ground state.", "The gap of a halide in r²SCAN is typically 25 to 35% too narrow, by our tests."], "values": {"sites": {"Cs": {"Vzz_1e21_V_per_m2": -4.35, "asymmetry": 0.0, "isotope": "133Cs", "quadrupole_coupling_size_MHz": 0.361, "highest_NQR_line_MHz": 0.077}, "K": {"Vzz_1e21_V_per_m2": 1.79, "asymmetry": 0.0, "isotope": "39K", "quadrupole_coupling_size_MHz": 2.61, "highest_NQR_line_MHz": 1.31}, "Ga": {"Vzz_1e21_V_per_m2": -9.48, "asymmetry": 0.03, "Vzz_axis": "towards a neighbouring F", "isotope": "69Ga", "quadrupole_coupling_size_MHz": 39.2, "highest_NQR_line_MHz": 19.6}, "F1": {"Vzz_1e21_V_per_m2": 11.8, "asymmetry": 0.33}, "F2": {"Vzz_1e21_V_per_m2": 10.7, "asymmetry": 0.03}}}, "structure": {"cell": {"a": 7.381, "c": 18.525}, "sites": [["Cs", "6c", 0, 0, 0.385], ["K", "3a", 0, 0, 0], ["Ga", "9d", 0.5, 0, 0.5], ["F", "18h", 0.1266, 0.8734, 0.157], ["F", "18h", 0.1522, 0.8478, 0.7354]], "relaxed_in": "r²SCAN", "starting_structure": "a calculated one from the Alexandria database"}, "ground_state": {"method": "r²SCAN", "program": "dft", "energy_above_hull_meV_per_atom": 0, "magnetic_order": "none"}, "notes_on_the_results": {"notes": ["Among the atoms of Ga, Vzz lies along 3 different directions.", "By Löwdin's projections, Ga's p orbital along the axis of Vzz holds 0.38 electrons, and the two across it 0.36 each on average. These counts move charge from anions to cations, so they compare only between sites with like neighbours, and to about 0.03 electron. In our tests an imbalance of under 0.2 electron followed the gradient poorly."]}, "run_times": {"this_property": ["r²SCAN single point with electric field gradients (18 atoms, 5×5×5 k-mesh): 18 s on 4 vCPUs (Intel Xeon).", "r²SCAN single point (18 atoms, 5×5×5 k-mesh): 12 s on 4 vCPUs (AMD EPYC).", "Together these used 2.0 vCPU-minutes."]}}